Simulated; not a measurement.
{"material": "amorphous SiO₂/largely crystalline HfO₂ with an oxide layer of 50% Cs and 50% Te", "family": "dipole layers between amorphous silica and largely crystalline hafnia", "design": {"dopant": "Te", "codopant": "Cs", "share": 50}, "added_cations_1e14_per_cm2": {"Cs": 3.63, "Te": 3.63}, "method": "Learned potentials made this structure. NEP89 quenched the two films, and PET-MAD relaxed them, and then, with every mass set to 25 u, melted the middle of the stack at 5000 K, held it at 3200 K for 4.5 ps, cooled it to 1400 K in 9 ps and then to 100 K, and relaxed it. r²SCAN at 500 eV (PAW, Γ point, dipole correction) then relaxed it for up to 12 steps, towards 0.12 eV/Å. Atoms tagged 0 stayed where the potentials put them, and those tagged 2 moved as one body. The undoped stacks' and crystalline oxides' values were calculated beforehand in the DFT code, with the same PAW files. A threshold shift is the vacuum step of a blank, which is the same stack with a layer of HfO₂, less this stack's.", "check_against_measurements": "This method missed its check: for six elements, differences between mean shifts were 0.32 V off, where 0.25 was allowed and predicting no change gives 0.44. That supports a large change's direction, and not its size. The other quantities are unchecked. No measured shift was compared for Cs. No measured shift was compared for Te.", "limits": "There is no silicon channel, gate metal or fixed charge, and the layer was put at the interface by hand. The potentials have no explicit long-range electrostatics. PET-MAD's energies favour large dipoles more than r²SCAN's do, so it probably exaggerates differences between layers. The slab's free faces can set its gap. The melt's height is fixed by an assumed volume for each oxide, which the added thickness mostly repeats.", "note": "This is one small glass. Its step scatters from glass to glass by 0.6 to 1.2 V, depending on the layer, so only the mean of many is a prediction. A state's shares are as the DFT code divides it among the atoms, and another division would give other shares.", "zero_of_the_shifts": "The blank only adds HfO₂ to HfO₂, which should shift nothing, yet its vacuum step lies 0.26 ± 0.05 V from that of the stack with no layer, for an unknown cause. So the zero of these shifts is unsure by about that much, and those from the blank were mostly more negative than the measured ones.", "threshold_shift_of_all_cells_V": {"mean": -1.445, "standard_error": 0.093, "cells": 127, "mean_from_the_stack_with_no_layer": -1.183}, "r2SCAN": {"vacuum_step_hafnia_less_silica_eV": -0.931, "slab_gap_eV": 3.324, "highest_filled_state_shares": {"Si": 0.04, "O": 0.93, "Hf": 0.0, "Te": 0.0, "Cs": 0.02}, "lowest_empty_state_shares": {"Si": 0.01, "O": 0.43, "Hf": 0.06, "Te": 0.48, "Cs": 0.02}, "threshold_shift_V": -0.488, "largest_force_left_eV_per_angstrom": 0.271, "dopants": {"Cs": {"effective_coordination_number": 6.32, "oxygen_bond_angstrom": 3.101, "share_of_its_oxygens_on_Si": 0.57, "share_of_its_oxygens_on_Hf": 0.38}, "Te": {"effective_coordination_number": 3.06, "oxygen_bond_angstrom": 1.901, "share_of_its_oxygens_on_Si": 0.31, "share_of_its_oxygens_on_Hf": 0.46}}, "Si_O_Si_bridges": 43, "oxygens_on_one_Si": 10, "O_O_bonds": 0}, "structure_from_the_learned_potentials": {"cell_angstrom": [10.5, 10.5, 30.0], "elements": "Si O O Si Si Si Si O O Si Si O Si O O O O O O Si O O Si O O O O Si O Si O Si O O O O O O Si O O O Si O Si O Si Si O Si O Si Si O O Si O O O O O O O Si O Si O O O O O O O O O Hf Hf Hf O O O Hf O Hf O Hf O Hf Hf Hf O O O Hf O O Hf Hf O O Hf Hf O O O Hf O O Hf O O Hf O O O O O Hf Hf O O Hf O O Hf O O Hf Hf O O O O O O O O O O O Hf O O O O Te Te Te O O O O Cs Cs O O Cs Te O Cs O O", "tags": "000110000011010101110110011001011111011101001111100011011110010010101010121212222212222122112112112121211122111211212122112212222111211211211122111111111111111111", "positions_angstrom": [[0.76, 0.581, 5.832], [4.452, 4.374, 7.998], [8.65, 3.185, 6.722], [4.668, 2.953, 11.462], [9.426, 4.715, 10.575], [4.683, 7.5, 6.532], [5.706, 1.906, 5.925], [0.191, 9.733, 6.539], [2.17, 0.05, 5.18], [8.631, 1.666, 6.132], [6.054, 7.07, 10.512], [4.464, 7.075, 10.249], [9.533, 9.768, 7.682], [9.182, 2.666, 16.225], [4.379, 6.017, 5.919], [2.613, 10.029, 18.495], [1.183, 1.844, 6.758], [1.622, 0.159, 10.915], [7.732, 4.74, 13.664], [6.899, 8.958, 12.689], [5.341, 3.475, 5.66], [5.782, 10.309, 9.376], [6.984, 4.664, 12.298], [3.704, 10.429, 7.435], [3.813, 7.754, 7.888], [4.234, 10.234, 11.509], [9.395, 6.355, 11.008], [9.352, 4.511, 7.325], [2.787, 3.875, 6.022], [3.327, 0.205, 17.181], [4.206, 8.718, 5.541], [3.976, 3.369, 17.834], [10.366, 9.818, 9.099], [2.667, 4.28, 17.578], [8.014, 0.18, 15.966], [6.904, 0.045, 12.164], [7.197, 1.58, 5.382], [6.284, 8.521, 11.216], [3.224, 4.358, 9.08], [6.358, 6.071, 11.715], [8.646, 0.603, 7.375], [3.986, 3.994, 10.438], [1.56, 3.396, 6.969], [2.054, 3.38, 8.514], [3.202, 7.262, 9.28], [5.558, 3.776, 12.513], [0.916, 9.321, 10.253], [3.104, 0.8, 10.977], [2.083, 8.341, 9.741], [7.62, 7.162, 7.68], [9.89, 1.242, 5.139], [4.726, 0.668, 8.465], [5.745, 0.179, 10.992], [3.333, 2.087, 11.973], [8.622, 8.436, 7.677], [9.661, 7.487, 12.138], [6.999, 6.895, 9.187], [3.584, 1.253, 9.488], [5.712, 1.838, 10.876], [9.582, 4.357, 8.921], [0.354, 4.46, 6.69], [0.042, 8.677, 11.436], [4.675, 0.869, 5.205], [4.265, 4.461, 6.374], [8.355, 8.265, 12.761], [3.661, 10.243, 5.81], [2.504, 5.813, 9.175], [8.454, 5.859, 7.096], [3.724, 1.816, 17.338], [5.608, 1.663, 7.542], [7.893, 4.173, 10.996], [6.298, 7.531, 6.793], [9.866, 4.89, 21.134], [6.659, 1.459, 24.859], [7.328, 8.132, 17.709], [5.221, 1.458, 23.333], [5.974, 4.957, 19.424], [10.477, 4.953, 23.329], [6.333, 10.206, 23.046], [9.104, 4.952, 24.797], [3.808, 6.713, 22.853], [10.471, 1.457, 23.33], [7.749, 1.294, 21.095], [5.219, 8.459, 23.338], [3.806, 10.211, 22.85], [7.806, 10.206, 24.431], [9.066, 3.197, 22.845], [3.694, 6.824, 20.68], [7.809, 6.705, 24.431], [7.81, 3.202, 24.429], [4.311, 3.158, 19.445], [1.47, 6.637, 15.748], [3.848, 8.463, 24.811], [1.388, 5.293, 18.879], [5.18, 10.214, 19.297], [9.059, 6.707, 22.846], [3.718, 10.272, 20.727], [9.058, 10.245, 20.668], [1.407, 8.458, 24.858], [1.168, 3.249, 19.564], [2.556, 6.707, 24.435], [9.034, 2.994, 20.76], [6.342, 3.206, 23.037], [10.228, 1.4, 21.259], [7.846, 8.474, 20.799], [2.93, 3.065, 20.909], [1.093, 3.205, 23.038], [6.665, 4.953, 24.858], [8.682, 9.457, 17.392], [10.141, 9.78, 18.835], [10.465, 6.972, 13.464], [2.558, 3.205, 24.432], [2.39, 1.219, 20.832], [2.468, 0.082, 15.789], [1.086, 6.707, 23.045], [2.475, 7.019, 18.915], [1.084, 10.208, 23.044], [9.1, 6.772, 20.692], [2.554, 10.208, 24.435], [9.1, 8.457, 24.801], [10.467, 6.856, 19.174], [6.383, 1.433, 19.661], [3.849, 1.458, 24.807], [3.815, 3.204, 22.849], [6.35, 8.492, 19.451], [6.334, 6.708, 23.047], [1.413, 4.955, 24.858], [10.47, 8.458, 23.331], [5.226, 4.955, 23.334], [5.086, 6.854, 19.169], [7.144, 3.422, 19.995], [10.366, 8.537, 21.145], [9.056, 10.208, 22.844], [5.014, 5.154, 21.18], [4.998, 1.415, 21.228], [6.66, 8.456, 24.861], [2.502, 8.603, 20.904], [5.028, 8.445, 21.209], [1.407, 1.461, 24.859], [9.268, 2.155, 18.891], [1.2, 8.549, 19.4], [2.396, 5.117, 20.684], [3.853, 4.956, 24.803], [9.1, 1.452, 24.804], [9.892, 8.427, 16.16], [4.184, 9.92, 14.632], [7.444, 1.972, 15.998], [0.225, 2.618, 17.839], [5.99, 8.824, 13.997], [3.282, 8.369, 14.298], [6.636, 1.942, 17.665], [7.658, 10.329, 19.068], [0.62, 4.025, 14.033], [9.153, 1.495, 10.814], [7.59, 6.095, 19.624], [0.039, 3.939, 11.345], [4.512, 5.954, 15.144], [0.856, 8.122, 14.905], [5.287, 4.294, 17.517], [8.344, 5.824, 16.175], [10.394, 4.463, 17.704], [4.68, 9.88, 16.55]]}, "structure_after_r2SCAN": {"cell_angstrom": [10.5, 10.5, 30.0], "elements": "Si O O Si Si Si Si O O Si Si O Si O O O O O O Si O O Si O O O O Si O Si O Si O O O O O O Si O O O Si O Si O Si Si O Si O Si Si O O Si O O O O O O O Si O Si O O O O O O O O O Hf Hf Hf O O O Hf O Hf O Hf O Hf Hf Hf O O O Hf O O Hf Hf O O Hf Hf O O O Hf O O Hf O O Hf O O O O O Hf Hf O O Hf O O Hf O O Hf Hf O O O O O O O O O O O Hf O O O O Te Te Te O O O O Cs Cs O O Cs Te O Cs O O", "tags": "000110000011010101110110011001011111011101001111100011011110010010101010121212222212222122112112112121211122111211212122112212222111211211211122111111111111111111", "positions_angstrom": [[0.76, 0.581, 5.832], [4.452, 4.374, 7.998], [8.65, 3.185, 6.722], [4.718, 2.913, 11.434], [9.488, 4.589, 10.565], [4.683, 7.5, 6.532], [5.706, 1.906, 5.925], [0.191, 9.733, 6.539], [2.17, 0.05, 5.18], [8.631, 1.666, 6.132], [6.089, 6.97, 10.48], [4.494, 7.07, 10.258], [9.533, 9.768, 7.682], [9.745, 2.474, 15.761], [4.379, 6.017, 5.919], [3.204, 9.823, 18.23], [1.183, 1.844, 6.758], [1.715, 0.09, 10.955], [7.731, 4.685, 13.668], [7.14, 8.913, 12.509], [5.341, 3.475, 5.66], [5.816, 10.282, 9.304], [7.032, 4.557, 12.284], [3.704, 10.429, 7.435], [3.813, 7.754, 7.888], [4.394, 10.211, 11.459], [9.432, 6.24, 10.954], [9.352, 4.511, 7.325], [2.787, 3.875, 6.022], [3.814, -0.019, 16.866], [4.206, 8.718, 5.541], [4.733, 3.105, 17.363], [10.376, 9.868, 9.102], [3.508, 4.122, 17.115], [8.695, -0.023, 15.529], [7.12, -0.01, 11.938], [7.197, 1.58, 5.382], [6.44, 8.401, 11.141], [3.226, 4.345, 9.085], [6.392, 5.917, 11.625], [8.646, 0.603, 7.375], [3.973, 3.954, 10.453], [1.56, 3.396, 6.969], [2.054, 3.38, 8.514], [3.233, 7.254, 9.284], [5.598, 3.686, 12.517], [0.956, 9.323, 10.197], [3.195, 0.732, 10.985], [2.131, 8.362, 9.681], [7.62, 7.162, 7.68], [9.89, 1.242, 5.139], [4.726, 0.668, 8.465], [5.88, 0.209, 10.884], [3.414, 2.014, 11.985], [8.622, 8.436, 7.677], [9.816, 7.36, 12.045], [7.002, 6.803, 9.146], [3.603, 1.24, 9.498], [5.777, 1.845, 10.803], [9.582, 4.357, 8.921], [0.354, 4.46, 6.69], [0.131, 8.592, 11.352], [4.675, 0.869, 5.205], [4.265, 4.461, 6.374], [8.546, 8.171, 12.697], [3.661, 10.243, 5.81], [2.525, 5.807, 9.209], [8.454, 5.859, 7.096], [4.318, 1.573, 16.912], [5.608, 1.663, 7.542], [8.004, 3.995, 11.065], [6.298, 7.531, 6.793], [10.55, 4.548, 20.712], [7.332, 1.134, 24.443], [7.9, 7.914, 17.26], [5.894, 1.133, 22.917], [6.672, 4.642, 18.995], [11.149, 4.629, 22.913], [7.006, 9.882, 22.63], [9.777, 4.628, 24.381], [4.48, 6.389, 22.438], [11.144, 1.133, 22.914], [8.391, 0.987, 20.698], [5.891, 8.135, 22.923], [4.478, 9.886, 22.435], [8.479, 9.882, 24.015], [9.738, 2.873, 22.43], [4.371, 6.512, 20.26], [8.482, 6.381, 24.016], [8.482, 2.878, 24.013], [5.072, 2.85, 18.968], [2.096, 6.579, 15.331], [4.521, 8.139, 24.395], [2.145, 5.0, 18.397], [5.812, 9.913, 18.918], [9.732, 6.383, 22.431], [4.325, 9.968, 20.326], [9.708, 9.927, 20.279], [2.08, 8.134, 24.442], [1.987, 2.912, 18.993], [3.229, 6.383, 24.02], [9.666, 2.673, 20.362], [7.015, 2.882, 22.622], [10.876, 1.084, 20.824], [8.523, 8.131, 20.364], [3.725, 2.751, 20.476], [1.766, 2.881, 22.622], [7.338, 4.629, 24.443], [9.267, 9.249, 17.008], [10.767, 9.478, 18.458], [10.72, 6.823, 13.29], [3.231, 2.881, 24.016], [3.052, 0.959, 20.508], [2.829, -0.12, 15.567], [1.758, 6.383, 22.629], [3.174, 6.754, 18.476], [1.756, 9.884, 22.629], [9.79, 6.428, 20.263], [3.227, 9.884, 24.019], [9.773, 8.133, 24.386], [11.165, 6.512, 18.76], [7.014, 1.144, 19.267], [4.522, 1.134, 24.392], [4.487, 2.88, 22.434], [6.997, 8.208, 19.056], [7.007, 6.384, 22.632], [2.085, 4.63, 24.442], [11.143, 8.134, 22.915], [5.898, 4.63, 22.918], [5.777, 6.533, 18.753], [7.812, 3.1, 19.58], [11.037, 8.208, 20.733], [9.728, 9.884, 22.428], [5.692, 4.809, 20.754], [5.607, 1.166, 20.808], [7.333, 8.132, 24.445], [3.16, 8.272, 20.499], [5.692, 8.127, 20.794], [2.08, 1.136, 24.444], [9.972, 1.973, 18.446], [1.826, 8.231, 19.007], [3.106, 4.79, 20.216], [4.526, 4.632, 24.387], [9.772, 1.128, 24.388], [10.518, 8.224, 15.86], [4.555, 9.854, 14.306], [8.041, 1.746, 15.595], [0.949, 2.315, 17.396], [6.299, 8.869, 13.867], [3.663, 8.338, 13.83], [7.275, 1.573, 17.263], [8.296, 10.045, 18.703], [1.764, 4.113, 13.699], [9.727, 1.458, 12.286], [8.306, 5.746, 19.18], [0.173, 3.893, 11.319], [5.222, 6.308, 15.399], [1.354, 8.006, 14.508], [6.094, 3.964, 17.06], [9.071, 5.557, 15.885], [11.224, 4.154, 17.148], [5.082, 9.616, 16.18]]}, "run_times": ["melt and quench of 2 cells with the learned potential PET-MAD, 64 runs (162 atoms): 2,031 to 5,428 s each on 4 vCPUs (AMD EPYC, Intel Xeon).", "r²SCAN relaxation, 127 runs (162 atoms): 138 to 1,164 s each on 16 vCPUs (AMD EPYC, Intel Xeon).", "HSE06 single point, 4 runs (162 atoms): 661 to 1,314 s each on 16 vCPUs (AMD EPYC, Intel Xeon)."]}